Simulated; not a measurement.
{"property": "adsorption energy", "adsorbate": "SiH2Cl2", "adsorbate_name": "dichlorosilane", "adsorbate_formula": "H2Cl2Si", "surface": "bare TaC(100)", "series": ["Adsorption of the chlorosilanes on bare TaC(100), changing the number of Cl", "Adsorption of SiH2Cl2 on the bare (100) faces of cubic nitrides and carbides, changing the compound"], "definition": "The energy of the slab with one adsorbate, less those of the relaxed clean slab and the free adsorbate, so that a negative one means binding. It has no zero-point, thermal or spin–orbit term.", "method": "Plane-wave PAW DFT, with a dipole correction and Gaussian smearing of 0.2 eV, extrapolated to none. r²SCAN+rVV10 relaxed the slabs at a cutoff of 570 eV with a shifted 3×3 mesh, and their energies are single points with a shifted 4×4 mesh. rev-vdW-DF2 and vdW-DF2 each relaxed the lowest structure and its references again, with no search of its own (so a looser form may be lower in it) and with the slab scaled to its own lattice, at 510 eV (570 for vdW-DF2). The free adsorbate is in a box, at Γ with 0.01 eV of smearing. The DFT code's cutoffs are the middle of a smooth edge, and its single points have its search for lower electronic states. The slab's runs have no spin.", "slab": "The slab was cut from the bulk crystal, with 4 atomic layers. The lowest 2 are held at the bulk's places. Its cell has 52 Ta and 52 C, and one adsorbate on one side, which is 0.78 per nm².", "search": "The learned potential PET-MAD with D3 and another learned potential proposed poses from 208 starts and 48 further moves. DFT took a few steps in 10 trials, and went on to relax 5. The search was for the whole molecule, and didn't look for its reactions, whose products may lie much lower. Starts were put in contact, so a barrier may lie between the gas and a structure here.", "known_errors": "Against 5 measured energies of small molecules on RuO₂, IrO₂ and TiN, r²SCAN+rVV10 failed our check. It missed them by 0.47 eV on average (41% of their mean), mostly binding too strongly. The other methods' errors in the energies were 31% in rev-vdW-DF2, 17% in vdW-DF2 and 36% in RPBE. None of those adsorbates had Cl or Si. Against the RPA on its own structures, on Cu, Ru, Mo and TiN, r²SCAN+rVV10 bound molecules more strongly by 0.42 eV on average (44%, in 38 cases), and atoms and radicals by 0.45 eV (12%, in 17). rev-vdW-DF2 did so by 21% and 13%. In 70 random cases, two searches that were at least as thorough as this one differed by over 0.05 eV in five (by up to 1.2 eV, or about 50%), and in a sixth only one of them found a minimum with the molecule whole. So a lower structure is missed in a few per cent or more. In 25 cases, 1.3 to 2 times the area moved the energy by 0.02 eV on average (1%), and 0.19 at most. On ten metallic faces two more held layers moved CO's and O's energies by 0.06 eV on average (2%), and by 0.13 at most.", "adsorption_energy_eV": {"r²SCAN+rVV10": -1.9, "rev-vdW-DF2": -1.64, "vdW-DF2": -1.11}, "agreement": "The 3 functionals agree on the sign. They span 0.79 eV, or 42% of r²SCAN+rVV10's value.", "lower_product_from_another_start": {"about": "So in r²SCAN+rVV10 the whole adsorbate is at best metastable. The barrier to this wasn't calculated and may be high, and other products may lie lower.", "binding": "It is split into ClH2Si (bonded to the surface's C and Ta) and Cl (bonded to the surface's Ta). Within the adsorbate 1 Si–Cl bond opened.", "energy_from_the_same_zero_eV": {"r²SCAN+rVV10": -2.04, "rev-vdW-DF2": -1.78, "vdW-DF2": -1.18}}, "log10_of_the_desorption_rate_per_s": {"about": "Only an estimate, which takes the binding energy for the barrier. Its prefactor of 1e16 per second is assumed, and could be off by two or three powers of ten. Each 0.1 eV of error in the energy is about another, and r²SCAN+rVV10 mostly binds too strongly, so the true rate is probably higher, and may lie outside the range. A reaction may come first.", "150 °C": {"r²SCAN+rVV10": -7, "range_over_the_functionals": [-7, 3]}, "300 °C": {"r²SCAN+rVV10": -1, "range_over_the_functionals": [-1, 6]}}, "in_r²SCAN+rVV10": {"geometry": {"about": "A bond here is a distance within 0.4 Å of the sum of two covalent radii, or 0.3 Å with H.", "binding": "Its Si is bonded to 1 C of the surface; 2 of its Cl are each bonded to 1 Ta of the surface; 2 of its H are each bonded to 1 Ta of the surface.", "bonds_to_the_surface": {"adsorbate Si (which had bonds to 2 Cl and 2 H) to surface C (which had bonds to 5 Ta)": {"ang": [1.8], "bond_index_ICOBI": [0.83]}, "adsorbate Cl (which had bonds to 1 Si) to surface Ta (which had 5 C among its neighbours)": {"ang": [2.74, 2.74], "bond_index_ICOBI": [0.26, 0.26]}, "adsorbate H (which had bonds to 1 Si) to surface Ta (which had 5 C among its neighbours)": {"ang": [2.13, 2.13], "bond_index_ICOBI": [0.18, 0.18]}}, "height_of_its_lowest_Si_over_the_outermost_C_and_Ta_ang": 1.82, "its_most_changed_bonds_free_and_adsorbed_ang": {"Si–H": [[1.473, 1.611], [1.473, 1.61]], "Si–Cl": [[2.04, 2.171], [2.04, 2.171]]}, "largest_move_in_the_slab_but_for_H_ang": {"Ta": 0.13}, "shortest_distance_to_its_periodic_images_ang": 7.47}, "parts_of_the_energy_eV": {"straining_the_slab": 0.49, "straining_the_adsorbate": 2.65, "joining_the_two_in_those_shapes": -5.04}, "rVV10's_term_within_the_whole_eV": -0.48, "bader_charges_e": {"net_on_the_adsorbate's_atoms": 0.01, "at_its_closest_bonds_before_and_after": {"adsorbate Si (which had bonds to 2 Cl and 2 H)": [2.91, 2.85], "surface C (which had bonds to 5 Ta)": [-1.88, -2.32], "adsorbate Cl (which had bonds to 1 Si)": [-0.78, -0.75], "adsorbate H (which had bonds to 1 Si)": [-0.68, -0.66]}}, "dipole_of_the_free_adsorbate_debye": 1.12, "work_function_clean_and_covered_eV": [3.62, 3.82], "d_band_centre_of_the_clean_site_from_the_fermi_level_eV": {"Ta": 0.38}, "vibrations": {"about": "Harmonic and unscaled. The slab is fixed but for atoms bonded to the adsorbate (unless 6.5 or more times as heavy as their partner), so some modes are partly the slab's. The zero-point change is with all of it fixed. The adsorbed list has only modes with over 12% of their kinetic energy on the adsorbate, so it may lack the Si–C stretching against the surface, in which mostly the slab's lighter atom moves. Modes against the surface are rough, and those under 100 cm⁻¹ aren't listed.", "free_per_cm": [2277, 2264, 956, 874, 713, 596, 584, 522, 186], "adsorbed_per_cm": [1531, 1530, 1054, 1016, 929, 909, 873, 458, 383, 299, 223, 192, 164, 152, 131, 116, 107, 102], "change_of_zero_point_energy_on_adsorption_eV": 0.01}, "other_relaxed_structures": [{"binding": "2 of its Cl are each bonded to 1 Ta of the surface; its Si is bonded to 1 C of the surface.", "closest_bonds": ["adsorbate Cl (which had bonds to 1 Si) to surface Ta (which had 5 C among its neighbours), 2.55 Å", "adsorbate Cl (which had bonds to 1 Si) to surface Ta (which had 5 C among its neighbours), 2.56 Å"], "energy_from_the_same_zero_eV": -1.86}], "structure": {"about": "In Å, from the slab's nearest atom, with z along the outward normal.", "cell_ang": [[11.354, 0.0, 0.0], [0.0, 11.354, 0.0], [0.0, 0.0, 28.0]], "adsorbate": ["Si 0.00 0.00 1.80", "H -1.57 -0.31 1.95", "H 1.57 0.31 1.95", "Cl 0.39 -1.96 2.64", "Cl -0.38 1.96 2.64"], "nearest_atoms_of_the_slab": ["C 0.00 0.00 0.00", "Ta 2.28 0.44 -0.05", "Ta -2.28 -0.44 -0.05", "Ta 0.45 -2.30 -0.08", "Ta -0.45 2.30 -0.08", "C 2.62 -1.76 0.04", "C -2.62 1.76 0.04", "C 1.76 2.62 0.04", "C -1.76 -2.62 0.04", "C 4.38 0.87 0.09", "C -4.37 -0.87 0.09", "C 0.88 -4.39 0.08", "C -0.88 4.39 0.08"]}}, "as_the_other_functionals_relaxed_it": {"rev-vdW-DF2": {"lattice_longer_by_percent": 0.2, "bond_from_its_Si_to_C_ang": 1.82}, "vdW-DF2": {"lattice_longer_by_percent": 2.3, "binding": "2 of its Cl are each bonded to 1 Ta of the surface; its Si is bonded to 1 C of the surface.", "bond_from_its_Cl_to_Ta_ang": 2.63}}, "orbital_levels_from_the_vacuum_eV": {"about": "An empty level within 1.2 eV of the vacuum is left out.", "r²SCAN+rVV10": {"free_adsorbate": {"highest_filled": -8.08}}}, "runs_below": "They are those on the slab with its adsorbate, and any that ran out of memory. The references' had like inputs, and are left out with their warnings. The first steps were stopped after six on purpose, which the DFT code can call a failure.", "run_times": ["run in the DFT code that needed more memory, 18 runs: 166 to 1,513 s each on 8 vCPUs (AMD EPYC, Intel Xeon).", "relaxations with a learned potential, and not DFT (109 atoms): 23 s on one shared H100.", "search for poses with the learned potential PET-MAD-S 1.6.0 and D3 (109 atoms): 661 s on 16 vCPUs (AMD EPYC).", "r²SCAN+rVV10 first steps from several poses in the DFT code, 4 runs (109 atoms): 463 to 2,026 s each on 16 vCPUs (AMD EPYC, Intel Xeon).", "r²SCAN+rVV10 relaxation, 4 runs (109 atoms): 232 to 3,170 s each on 16 vCPUs (AMD EPYC, Intel Xeon).", "r²SCAN+rVV10 forces at displaced structures, for vibrations, in the DFT code (109 atoms): 6,865 s on 16 vCPUs (AMD EPYC).", "run in the DFT code that needed more memory, 2 runs: 1,118 to 1,545 s each on 16 vCPUs (AMD EPYC, Intel Xeon).", "r²SCAN+rVV10 single point (109 atoms): 565 s on 32 vCPUs (AMD EPYC).", "r²SCAN+rVV10 single point, 2 runs (109 atoms): 612 to 1,342 s each on 16 vCPUs (AMD EPYC, Intel Xeon).", "rev-vdW-DF2 relaxation, 2 runs (109 atoms): 351 to 498 s each on 16 vCPUs (Intel Xeon).", "rev-vdW-DF2 single point, 2 runs (109 atoms): 265 to 363 s each on 16 vCPUs (AMD EPYC, Intel Xeon).", "vdW-DF2 relaxation, 2 runs (109 atoms): 465 to 1,472 s each on 16 vCPUs (AMD EPYC, Intel Xeon).", "vdW-DF2 single point, 2 runs (109 atoms): 234 to 437 s each on 16 vCPUs (AMD EPYC, Intel Xeon)."]}